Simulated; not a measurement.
{"title": "A matched pair for the selective deposition of ZnO: ZnEt₂, with aniline as the inhibitor, on Mo(110) and on HfO₂", "precursor": "ZnEt₂ [diethylzinc]", "inhibitor": "aniline", "co-reactant": "H₂O [water]", "series": ["Selective deposition: each precursor, after aniline, on two surfaces. The first is bare Mo(110), and the second is amorphous HfO₂ with 6.7 OH per nm²"], "method": "Plane-wave PAW DFT, on periodic slabs. Learned potentials quenched any glass and proposed the poses and paths, and r²SCAN+rVV10 refined the lowest, so it gives the structures, bond lengths and charges. The other functionals' energies are single points on those structures, with hybrids only where the slab has a gap. A lower pose or path may exist, and only a few sorts of first reaction were searched. On a layer those were up to three sorts at what is left of the surface, and one attack on the inhibitor.", "known_errors": "Such calculations failed our test of whether they predict a measured selectivity. A kinetic rule, which we fixed beforehand, turned their energies into a call of growth on one surface, on the other, or with no selectivity. It was right for 22 of 50 published cases (44%), where always saying “no selectivity” is right for 25. Of the 25 selective cases it got 6 and had 3 backwards, and it called 9 of the other 25 selective. Where all the functionals agreed it was right for 19 of 38. On 24 further cases it got 11, as does that same guess. This tests the slabs, the energies and that rule together, and says nothing of any one energy's accuracy. The simpler comparisons of rates that are given here weren't tested themselves, and neither they nor the methods' agreement should be read as a forecast of whether or where a film grows. Each surface is one small, ideal patch, which is taken to stay as it is. A rate is that of the most reactive site that was found, however scarce, so a face with few such sites can seem as reactive as one with many. Steps, grain boundaries, dirt, later reactions, the precursor's decomposition in the gas and the growth of nuclei are left out, so a ratio of first steps' rates isn't a film's selectivity. This method's transition states missed our check against measurements: r²SCAN+rVV10 put 18 of 19, mostly of small molecules on silicon and metals, lower against the gas than experiments do, and was off by 0.38 eV on average (76% of their mean size, or 3.7 decades in a rate at 250 °C), and rev-vdW-DF2 by 0.30 eV (59%). A second check judged r²SCAN+rVV10's mean errors by pass marks that we fixed beforehand. Its measurements are mostly of small molecules, and its desorptions mostly of weakly bound ones, near 200 K. The 55 free-energy barriers to desorption from metals were 22% off, mostly too high, which passes, but is no better than guessing one value for all (rev-vdW-DF2 was 30% off, mostly too low, and misses). Without Au and Ag r²SCAN+rVV10's error is 32%, which would miss. The 31 on bare oxides and graphite were 18% off, which passes (rev-vdW-DF2 was 29% off, and misses). The 20 prefactors of desorption were 1.5 decades off, mostly too high, which only just passes, but is no better than guessing one value for all. The 16 free-energy barriers to a first reaction on metals were 26% off, mostly too low, which misses (rev-vdW-DF2 was 26% off, mostly too low, and misses). The 14 free-energy barriers to a layer's decomposition on metals were 51% off, mostly too high, which misses, and is no better than guessing one value for all (rev-vdW-DF2 was 50% off, and misses). The worst was four times too high, in a perfect layer that left its fragments no free site, and 3 more layers gave no value. The 10 chances that a precursor reacts at a collision were 4.2 decades off, too high in 8, which misses, and is no better than guessing one value for all (rev-vdW-DF2 was 4.0 decades off, too high in 8, and misses). About half of those references are our estimates from the dose that saturates a face, whereas the calculation is for its best site. The 12 chances that H₂ or CH₄ reacts at a collision with a metal were 1.6 decades off, too high in 12, which passes (rev-vdW-DF2 was 1.0 decades off, too high in 10, and passes). The 43 full layers' densities were 27% off, which misses. On metals the outcome was right for 42 of 43 molecules that react on heating, and 18 of 27 that leave whole, which misses. Another 5 of its slowest cases hadn't ended. No rate was checked for a precursor of Mo, Ru or Hf, on a native oxide, or for any precursor on a layer.", "definitions": "Energies are electronic ones, in eV, with no zero-point term. A binding energy, a top and a reaction energy count from the surface and the molecule apart, and are negative where they lie lower. A reaction's top is its highest saddle, or what stands in for one, and its products may lie higher still. Its barrier is that top above the whole molecule's bound state, as it's given. No barrier was searched between that state and the gas or a path's start, so the desorption barrier is taken as the binding's size. A reaction's values are those of the site where its path was followed, and its product may lie lower at another. A table of the fastest reaction's rates takes each method's own fastest at each temperature. But on a layer each reaction's way in from the gas was followed too, and gives the top where it's the harder step. A layer's loss counts from the intact layer, with any co-reactant apart. It's that of one of the better-held molecules, so a weaker one may go sooner, and the last ones later. A method that has no value for it is given r²SCAN+rVV10's in the fates. Those and the uptakes are a freshly dosed layer's, before any co-reactant. A star marks what is bound to the surface, and ·H a molecule or ligand that has taken up a hydrogen.", "rates": {"about": "Rates are by transition-state theory, from each named method's energies on r²SCAN+rVV10's structures, with a value for each temperature. The spread is the range of the methods' logarithms. rev-vdW-DF2 and optB88-vdW are close kin, so their agreement shows little. Gases are ideal, with their translation, rigid rotation, symmetry number and spin. Calculated vibrations are r²SCAN+rVV10's harmonic ones, of the whole molecule and of the surface's light atoms that it engages. A small imaginary one counts as real, and any under 50 cm⁻¹ is raised to that. Estimated vibrations come from a rule of ours, which turns a gas's rigid motions into soft vibrations and is fitted to calculated ones, so their prefactors are only typical ones. On 919 calculated states, most of them outside that fit, it misses the free energy's thermal part by 12% on average (about 13-fold in a rate at 280 °C), and by far more with bulky ligands, so it's shifted to match a like calculated state where there is one. For a bulky precursor that is bonded or reacting on an insulator's layer, that shift instead comes from fits of ours to how tightly its structure is held, made on about 4,000 calculated states. With each face left out in turn, they miss those states' thermal part by 5% on average (about threefold in a rate at 250 °C). They're less sure in the most crowded states, and at a top that is no saddle. On a conductor's layer the same fits are used, and are less sure, since they were made on insulators. They're corrected there by half of their mean miss on the clean face, for that precursor or else for others. Every site is taken to cover 0.2 nm², to match the calculated one, to ignore its neighbours and to trap each molecule that strikes it while it's empty. Desorption follows from that by detailed balance. “At once” marks a constant over kT/h, about 10¹³ s⁻¹, where this theory fails and no spread is given. A reaction's rate is how fast an unreacted site is converted for good, if that were its only reaction. A product can fall back until its by-product leaves, or until a further step uses it up, which is assumed to take a second. Only the time that a site spends unreacted is counted, so a rate can exceed that step's. A reaction with no barrier, whose product lies below the bound molecule, is taken straight from the gas, with no wait as that molecule, so its rate is an upper limit. A layer's group that leaves as a molecule counts as lost only once it's in the gas. An H atom that splits off an arriving molecule on a metal is assumed not to return. The rate includes the wait for a molecule, so it can't exceed the collisions, and methods that all reach that limit may still differ on the barrier. Tunnelling, other conformers and a weakly bound molecule's free gliding are left out, so the spread isn't the whole error. These are single steps on an ideal face, and not rates of growth.", "celsius": [150, 250, 350], "pressures_Pa": {"precursor": 10, "inhibitor": 100, "co-reactant": 100}}, "surfaces": {"Mo(110)": {"is": "bare Mo(110)", "work_function_eV": {"r²SCAN+rVV10": 4.74}}, "HfO₂": {"is": "amorphous HfO₂ with 6.7 OH per nm²", "note": "This is one patch of 1.2 nm² of one glass, whose sites differ from each other and from other patches'.", "slab's_band_edges_from_the_vacuum_eV": {"r²SCAN+rVV10": {"highest_filled": -5.69, "lowest_empty": -1.4}, "HSE06-D3(BJ)": {"highest_filled": -6.39, "lowest_empty": -1.07}}}}, "precursor_on_the_clean_surfaces": {"Mo(110)": {"cell": "1.12 nm², 64 atoms before the gas, 3×3 k-points and 510 eV", "whole_molecule": {"held_by": "4 bonds between its Zn and the face's Mo and 1 bond between its C and the face's Mo", "shortest_distances_Å": {"its Zn to the face's Mo": 2.58, "its C to the face's Mo": 2.37}, "its_most_stretched_bond": "Zn–C, by 15%", "bader_charge_of_the_bound_molecule_e": -0.44, "binding_energy_eV": {"r²SCAN+rVV10": -2.04, "rev-vdW-DF2": -1.68, "optB88-vdW": -1.68, "spread": "0.36 eV (18%)"}, "vibrations": "calculated", "desorption": {"log10_prefactor_per_second_at_250_C": 17.2, "log10_rate_constant_per_second": {"r²SCAN+rVV10": [-6.7, -2.1, 1.0], "rev-vdW-DF2": [-2.4, 1.4, 3.9], "optB88-vdW": [-2.4, 1.4, 3.9], "spread": [4.3, 3.5, 2.9]}}}, "fastest_reaction_by_r²SCAN+rVV10_at_250_C": {"equation": "ZnEt₂ → C₄H₉Zn* + H*, by C–H scission", "doubts": ["Some of these results are doubtful; see the notes after them."], "sort": "scission of one of its C–H bonds", "lengths_at_its_top_Å": {"C–H, parting": 1.66}, "bader_charge_of_the_gas's_atoms_at_its_end_e": -1.33, "barrier_eV": {"r²SCAN+rVV10": 0.32, "rev-vdW-DF2": 0.26, "optB88-vdW": 0.28, "spread": "0.06 eV (19%)"}, "top_eV": {"r²SCAN+rVV10": -1.72, "rev-vdW-DF2": -1.42, "optB88-vdW": -1.4, "spread": "0.32 eV (19%)"}, "reaction_energy_eV": {"r²SCAN+rVV10": -3.25, "rev-vdW-DF2": -2.85, "optB88-vdW": -2.74, "spread": "0.51 eV (16%)"}, "vibrations": "calculated and estimated", "log10_prefactor_per_second_at_250_C": 13.3, "notes_on_the_results": {"doubts": ["In its product's settled form a further bond (Zn–C) is 37% longer than in the gas, and so has all but parted.", "Its reaction energy is that of a lower form of the product, to which no way was calculated."]}}, "log10_rate_of_the_fastest_reaction_per_site_per_second": {"r²SCAN+rVV10": [4.4, 4.3, 4.3], "rev-vdW-DF2": [4.4, 4.3, 4.3], "optB88-vdW": [4.4, 4.3, 4.3], "spread": [0.0, 0.0, 0.0]}, "other_reactions": [{"equation": "ZnEt₂ → ZnEt* + Et*", "doubts": ["Some of these results are doubtful; see the notes after them."], "r²SCAN+rVV10": {"reaction_energy_eV": -2.75}, "notes_on_the_results": {"doubts": ["Its saddle is very loose, or another motion's."]}}, {"equation": "ZnEt₂ → ZnC₂H₅* + C₂H₅*", "no_result": "DFT followed it, but its top, its product or its rate was unsound, so its values are left out. As calculated it wasn't clearly faster than those that are given, though it might be."}]}, "HfO₂": {"cell": "1.19 nm², 105 atoms before the gas, 1×1 k-points and 540 eV", "whole_molecule": {"held_by": "1 bond between its Zn and the face's Hf", "shortest_distances_Å": {"its Zn to the face's Hf": 3.29}, "bader_charge_of_the_bound_molecule_e": -0.04, "binding_energy_eV": {"r²SCAN+rVV10": -1.06, "rev-vdW-DF2": -0.75, "optB88-vdW": -1.0, "HSE06-D3(BJ)": -1.16, "ωB97M-V": -1.09, "spread": "0.41 eV (39%)"}, "vibrations": "calculated", "desorption": {"log10_prefactor_per_second_at_250_C": 17.2, "log10_rate_constant_per_second": {"r²SCAN+rVV10": [5.5, 7.8, 9.3], "rev-vdW-DF2": [9.3, 10.9, 11.9], "optB88-vdW": [6.3, 8.4, 9.8], "HSE06-D3(BJ)": [4.4, 6.9, 8.5], "ωB97M-V": [5.2, 7.5, 9.1], "spread": [4.9, 4.0, 3.4]}}}, "fastest_reaction_by_r²SCAN+rVV10_at_250_C": {"equation": "O–H* + ZnEt₂ → O–ZnEt* + C₂H₆", "sort": "exchange of its Et with the face's O–H", "lengths_at_its_top_Å": {"O–H, parting": 1.21, "Zn–C, parting": 2.11, "H–C, forming": 1.45, "Zn–O, forming": 2.64}, "barrier_eV": {"r²SCAN+rVV10": 0.61, "rev-vdW-DF2": 0.57, "optB88-vdW": 0.7, "HSE06-D3(BJ)": 0.71, "ωB97M-V": 0.83, "spread": "0.26 eV (43%)"}, "top_eV": {"r²SCAN+rVV10": -0.45, "rev-vdW-DF2": -0.18, "optB88-vdW": -0.31, "HSE06-D3(BJ)": -0.46, "ωB97M-V": -0.27, "spread": "0.28 eV (62%)"}, "reaction_energy_with_the_by_product_in_the_gas_eV": {"r²SCAN+rVV10": -1.92, "rev-vdW-DF2": -1.64, "optB88-vdW": -1.78, "HSE06-D3(BJ)": -1.97, "ωB97M-V": -1.89, "spread": "0.33 eV (17%)"}, "the_same_with_the_product_settled_to_a_lower_form_which_the_rates_do_not_use_eV": {"r²SCAN+rVV10": -2.03, "rev-vdW-DF2": -1.72, "optB88-vdW": -1.88, "HSE06-D3(BJ)": -2.07, "ωB97M-V": -2.01, "spread": "0.35 eV (17%)"}, "desorption_barrier_of_the_by_product_eV": {"r²SCAN+rVV10": 0.31, "rev-vdW-DF2": 0.23, "optB88-vdW": 0.3, "HSE06-D3(BJ)": 0.31, "ωB97M-V": 0.33, "spread": "0.10 eV (32%)"}, "vibrations": "calculated", "log10_prefactor_per_second_at_250_C": 12.0}, "log10_rate_of_the_fastest_reaction_per_site_per_second": {"r²SCAN+rVV10": [4.2, 3.5, 2.8], "rev-vdW-DF2": [1.4, 0.9, 0.6], "optB88-vdW": [2.9, 2.1, 1.6], "HSE06-D3(BJ)": [4.1, 3.5, 2.8], "ωB97M-V": [2.4, 1.8]}, "other_reactions": [{"equation": "ZnEt₂ → ZnEt* + Et*", "doubts": ["Some of these results are doubtful; see the notes after them."], "r²SCAN+rVV10": {"reaction_energy_eV": -0.72}, "notes_on_the_results": {"doubts": ["At 250 °C its product mostly falls back.", "Its reaction energy is that of a lower form of the product, to which no way was calculated."]}}]}}, "inhibitor_on_the_clean_surfaces": {"Mo(110)": {"cell": "1.12 nm², 64 atoms before the gas, 3×3 k-points and 510 eV", "whole_molecule": {"held_by": "10 bonds between its C and the face's Mo and 1 bond between its N and the face's Mo", "shortest_distances_Å": {"its C to the face's Mo": 2.2, "its N to the face's Mo": 2.3}, "its_most_stretched_bond": "C–C, by 5%", "bader_charge_of_the_bound_molecule_e": -0.97, "binding_energy_eV": {"r²SCAN+rVV10": -3.47, "rev-vdW-DF2": -3.16, "optB88-vdW": -2.94, "spread": "0.53 eV (15%)"}, "vibrations": "calculated", "desorption": {"log10_prefactor_per_second_at_250_C": 19.2, "log10_rate_constant_per_second": {"r²SCAN+rVV10": [-22.3, -14.3, -9.0], "rev-vdW-DF2": [-18.6, -11.3, -6.4], "optB88-vdW": [-16.0, -9.2, -4.7], "spread": [6.3, 5.1, 4.3]}}}, "fastest_reaction_by_r²SCAN+rVV10_at_250_C": {"equation": "aniline → NHPh* + H*, by N–H scission", "doubts": ["Some of these results are doubtful; see the notes after them."], "sort": "scission of its N–H bond", "lengths_at_its_top_Å": {"N–H, parting": 1.4}, "bader_charge_of_the_gas's_atoms_at_its_end_e": -1.69, "barrier_eV": {"r²SCAN+rVV10": 0.92, "rev-vdW-DF2": 0.9, "optB88-vdW": 0.92, "spread": "0.02 eV (2%)"}, "top_eV": {"r²SCAN+rVV10": -2.55, "rev-vdW-DF2": -2.26, "optB88-vdW": -2.02, "spread": "0.53 eV (21%)"}, "reaction_energy_eV": {"r²SCAN+rVV10": -3.72, "rev-vdW-DF2": -3.34, "optB88-vdW": -3.16, "spread": "0.56 eV (15%)"}, "vibrations": "calculated", "log10_prefactor_per_second_at_250_C": 13.4, "notes_on_the_results": {"doubts": ["By r²SCAN+rVV10 at 250 °C its H could return within a second, so its rate holds only if that H is carried off.", "Its reaction energy is that of a lower form of the product, to which no way was calculated."]}}, "log10_rate_of_the_fastest_reaction_per_site_per_second": {"r²SCAN+rVV10": [4.4, 5.3, 5.3], "rev-vdW-DF2": [4.6, 5.3, 5.3], "optB88-vdW": [4.4, 5.3, 5.3], "spread": [0.2, 0.0, 0.0]}, "other_reactions": [{"equation": "aniline → C₆H₆N* + H*, by C–H scission", "r²SCAN+rVV10": {"reaction_energy_eV": -3.48}}]}, "HfO₂": {"cell": "1.19 nm², 105 atoms before the gas, 1×1 k-points and 540 eV", "whole_molecule": {"held_by": "1 bond between its N and the face's Hf and 1 hydrogen bond between its H and the face's O", "shortest_distances_Å": {"its N to the face's Hf": 2.45, "its H to the face's O": 1.93}, "bader_charge_of_the_bound_molecule_e": 0.05, "binding_energy_eV": {"r²SCAN+rVV10": -1.4, "rev-vdW-DF2": -1.18, "optB88-vdW": -1.42, "HSE06-D3(BJ)": -1.54}, "vibrations": "calculated", "desorption": {"log10_prefactor_per_second_at_250_C": 18.3, "log10_rate_constant_per_second": {"r²SCAN+rVV10": [3.1, 6.0, 8.0], "rev-vdW-DF2": [5.7, 8.1, 9.7], "optB88-vdW": [2.8, 5.8, 7.8], "HSE06-D3(BJ)": [1.4, 4.7, 6.9], "ωB97M-V": [1.9, 5.1, 7.2], "spread": [4.3, 3.4, 2.8]}}}, "fastest_reaction_by_r²SCAN+rVV10_at_250_C": {"equation": "OH* + aniline → NHPh* + H₂O", "sort": "condensation of its N–H with the face's O–H group", "lengths_at_its_top_Å": {"N–H, parting": 1.44, "H–O, forming": 1.11, "Hf–N, forming": 2.28}, "barrier_eV": {"r²SCAN+rVV10": 1.07, "rev-vdW-DF2": 1.0, "optB88-vdW": 1.08, "HSE06-D3(BJ)": 1.08, "ωB97M-V": 1.2, "spread": "0.20 eV (19%)"}, "top_eV": {"r²SCAN+rVV10": -0.33, "rev-vdW-DF2": -0.18, "optB88-vdW": -0.34, "HSE06-D3(BJ)": -0.45, "ωB97M-V": -0.29, "spread": "0.27 eV (82%)"}, "reaction_energy_with_the_by_product_in_the_gas_eV": {"r²SCAN+rVV10": 0.28, "rev-vdW-DF2": 0.39, "optB88-vdW": 0.29, "HSE06-D3(BJ)": 0.1, "ωB97M-V": 0.25, "spread": "0.29 eV (104%)"}, "desorption_barrier_of_the_by_product_eV": {"r²SCAN+rVV10": 0.63, "rev-vdW-DF2": 0.58, "optB88-vdW": 0.65, "HSE06-D3(BJ)": 0.58, "ωB97M-V": 0.6, "spread": "0.07 eV (11%)"}, "vibrations": "calculated", "log10_prefactor_per_second_at_250_C": 13.2}, "log10_rate_of_the_fastest_reaction_per_site_per_second": {"rev-vdW-DF2": [-0.7, 0.3, 0.8], "optB88-vdW": [-1.9, 1.1], "HSE06-D3(BJ)": [-0.9, 2.4, 3.2], "ωB97M-V": [-2.3, 1.2, 2.0]}, "other_reactions": [{"equation": "aniline → aniline*, which only swaps a proton with the face", "doubts": ["Some of these results are doubtful; see the notes after them."], "r²SCAN+rVV10": {"reaction_energy_eV": -1.37}, "notes_on_the_results": {"doubts": ["At 250 °C its product mostly falls back.", "Its saddle is very loose, or another motion's.", "Bonds other than its own changed too, and the energies include that.", "Its product is the whole molecule again, so its energy is no scission's, and its rate is only that of the swap."]}}]}}, "inhibitor_layers": {"Mo(110)": {"form": "a layer of C₆H₆N from aniline, held by N–Mo and C–Mo bonds (aniline → C₆H₆N* + ½ H₂)", "molecules_in_the_cell": 4, "molecules_per_nm2": 2.6, "height_Å": 2.8, "bonds_to_the_face": {"N–Mo": {"for_each_molecule": 2.2, "mean_Å": 2.29}, "C–Mo": {"for_each_molecule": 9.5, "mean_Å": 2.43}}, "share_of_the_face_hidden_from_above": 0.93, "widest_opening_from_above_Å": 1.1, "widest_opening_with_one_missing_Å": 4.7, "energy_of_adding_the_first_eV": {"r²SCAN+rVV10": -3.3, "rev-vdW-DF2": -3.06, "optB88-vdW": -2.84, "spread": "0.46 eV (14%)"}, "loss_by_H₂O": {"equation": "C₆H₆N* + H₂O → aniline + OH*", "doubts": ["Some of these results are doubtful; see the notes after them."], "top_eV": {"r²SCAN+rVV10": 0.91, "rev-vdW-DF2": 1.06, "optB88-vdW": 1.07, "spread": "0.16 eV (18%)"}, "note": "In r²SCAN+rVV10 its top is crossed far faster than this, and the rate is set by the escape of what leaves.", "reaction_energy_with_the_by_product_adsorbed_eV": {"r²SCAN+rVV10": 0.42, "rev-vdW-DF2": 0.57, "optB88-vdW": 0.59, "spread": "0.17 eV (40%)"}, "reaction_energy_with_the_by_product_in_the_gas_eV": {"r²SCAN+rVV10": 2.07, "rev-vdW-DF2": 1.86, "optB88-vdW": 1.59, "spread": "0.48 eV (23%)"}, "the_same_with_the_product_settled_to_a_lower_form_which_the_rates_do_not_use_eV": {"r²SCAN+rVV10": 1.45, "rev-vdW-DF2": 1.27, "optB88-vdW": 1.01, "spread": "0.44 eV (30%)"}, "vibrations": "calculated", "notes_on_the_results": {"doubts": ["The layer is crowded, in that its weakest molecule gains 0.5 eV less than a lone one in r²SCAN+rVV10. Any one molecule's loss can relieve that, so a fast loss may only thin the layer."]}}}, "HfO₂": {"form": "a layer of C₆H₆N from aniline, held by N–Hf bonds, in place of some of the face's OH (aniline + OH* → C₆H₆N* + H₂O)", "molecules_in_the_cell": 5, "molecules_per_nm2": 4.2, "height_Å": 4.2, "bonds_to_the_face": {"N–Hf": {"for_each_molecule": 1.6, "mean_Å": 2.26}}, "share_of_the_face_hidden_from_above": 0.95, "widest_opening_from_above_Å": 1.2, "widest_opening_with_one_missing_Å": 2.3, "face's_protons_left_in_the_cell": {"O–H": 3}, "energy_of_adding_the_first_eV": {"r²SCAN+rVV10": 0.23, "rev-vdW-DF2": 0.34, "optB88-vdW": 0.24, "HSE06-D3(BJ)": 0.04, "ωB97M-V": 0.19, "spread": "0.30 eV (130%)"}, "loss_by_heat": {"equation": "C₆H₆N* + H* → aniline", "doubts": ["Some of these results are doubtful; see the notes after them."], "top_eV": {"r²SCAN+rVV10": 0.67, "rev-vdW-DF2": 0.63, "optB88-vdW": 0.62, "HSE06-D3(BJ)": 0.66, "ωB97M-V": 0.67, "spread": "0.05 eV (7%)"}, "reaction_energy_with_the_by_product_in_the_gas_eV": {"r²SCAN+rVV10": 1.11, "rev-vdW-DF2": 0.84, "optB88-vdW": 1.06, "HSE06-D3(BJ)": 1.26, "ωB97M-V": 1.13, "spread": "0.42 eV (38%)"}, "vibrations": "calculated and estimated", "log10_rate_per_molecule_per_second": {"r²SCAN+rVV10": [4.8, 6.9], "rev-vdW-DF2": [4.3, 6.7, 8.0], "optB88-vdW": [0.9, 4.2, 6.4], "HSE06-D3(BJ)": [0.2, 3.6, 5.9], "ωB97M-V": [0.3, 3.7, 6.0]}, "notes_on_the_results": {"doubts": ["A stretch of its way has no located saddle, and a higher one may lie there.", "Its top has no imaginary vibration among the atoms that were moved, so it's very flat, or needs more of the face to move.", "The layer is crowded, in that its weakest molecule gains 0.5 eV less than a lone one in r²SCAN+rVV10. Any one molecule's loss can relieve that, so a fast loss may only thin the layer."]}}, "loss_by_H₂O": {"equation": "C₆H₆N* + H₂O → aniline + OH*", "doubts": ["Some of these results are doubtful; see the notes after them."], "top_eV": {"r²SCAN+rVV10": -0.38, "rev-vdW-DF2": -0.27, "optB88-vdW": -0.34, "HSE06-D3(BJ)": -0.22, "ωB97M-V": -0.27, "spread": "0.16 eV (42%)"}, "reaction_energy_with_the_by_product_in_the_gas_eV": {"r²SCAN+rVV10": -0.2, "rev-vdW-DF2": -0.23, "optB88-vdW": -0.03, "HSE06-D3(BJ)": 0.04, "ωB97M-V": -0.04, "spread": "0.27 eV (135%)"}, "vibrations": "calculated", "notes_on_the_results": {"doubts": ["A stretch of its way has no located saddle, and a higher one may lie there.", "One of its bonds parts where no saddle was located, so its saddle is that of another stage.", "The layer is crowded, in that its weakest molecule gains 0.5 eV less than a lone one in r²SCAN+rVV10. Any one molecule's loss can relieve that, so a fast loss may only thin the layer."]}}, "notes_on_the_results": {"doubts": ["At 200 °C, with the inhibitor at 100 Pa and what it gives off at 0.1 Pa, this layer's free energy is about 1.2 eV a cell above that of the clean face, by r²SCAN+rVV10 and a lone molecule's thermal terms. So it would fill only with more of the inhibitor, or less of that gas."]}}}, "precursor_on_a_full_layer": {"Mo(110)": {"cell": "1.54 nm², with 140 atoms in the slab and its layer, 2×2 k-points and a cutoff of 510 eV", "not_searched": ["The clean face's reaction ZnEt₂ → ZnC₂H₅* + C₂H₅* wasn't searched here.", "The products of scission of its Zn–Et bond didn't keep their bonds as DFT relaxed them."], "whole_molecule": {"held_by": "no bond or hydrogen bond, going by distances", "shortest_distances_Å": {"its Zn to an inhibitor's C": 3.06}, "height_of_its_Zn_above_the_undisturbed_layer's_highest_heavy_atom_Å": 2.8, "bader_charge_of_the_bound_molecule_e": -0.02, "binding_energy_eV": {"r²SCAN+rVV10": -0.65, "rev-vdW-DF2": -0.53, "optB88-vdW": -0.7, "spread": "0.17 eV (26%)"}, "vibrations": "estimated", "desorption": {"log10_prefactor_per_second_at_250_C": 17.0, "log10_rate_constant_per_second": {"r²SCAN+rVV10": [10.6, 11.8, 12.6], "rev-vdW-DF2": [12.0, 13.0, "at once"], "optB88-vdW": [10.0, 11.4, 12.2], "spread": [2.0, 1.6, null]}}}, "fastest_reaction_by_r²SCAN+rVV10_at_250_C": {"equation": "[C₆H₅N]H* + ZnEt₂ → [C₆H₅N]ZnEt* + C₂H₆, where the inhibitor's group is in square brackets", "sort": "an attack at the inhibitor's own N–H", "lengths_at_its_top_Å": {"N–H, parting": 1.32, "Zn–C, parting": 2.18, "H–C, forming": 1.51, "Zn–N, forming": 2.12}, "barrier_eV": {"r²SCAN+rVV10": 1.41, "rev-vdW-DF2": 1.53, "optB88-vdW": 1.6, "spread": "0.19 eV (13%)"}, "top_eV": {"r²SCAN+rVV10": 0.76, "rev-vdW-DF2": 1.01, "optB88-vdW": 0.91, "spread": "0.25 eV (33%)"}, "reaction_energy_with_the_by_product_in_the_gas_eV": {"r²SCAN+rVV10": -0.98, "rev-vdW-DF2": -0.82, "optB88-vdW": -0.91, "spread": "0.16 eV (16%)"}, "desorption_barrier_of_the_by_product_eV": {"r²SCAN+rVV10": 0.28, "rev-vdW-DF2": 0.23, "optB88-vdW": 0.31, "spread": "0.08 eV (29%)"}, "vibrations": "estimated", "log10_prefactor_per_second_at_250_C": 12.1}, "log10_rate_of_the_fastest_reaction_per_site_per_second": {"r²SCAN+rVV10": [-8.9, -7.4, -6.3], "rev-vdW-DF2": [-11.8, -9.7, -8.3], "optB88-vdW": [-10.6, -8.8, -7.5], "spread": [2.9, 2.3, 2.0]}, "other_reactions": [{"equation": "ZnEt₂ → C₄H₉Zn* + H*, by C–H scission", "doubts": ["Some of these results are doubtful; see the notes after them."], "r²SCAN+rVV10": {"reaction_energy_eV": 0.82}, "notes_on_the_results": {"doubts": ["The search moved inhibitors by up to 2.0 Å across the face, and the energies include that. No barrier to those moves was calculated, so the layer may block more than this shows."]}}]}, "HfO₂": {"note": "These take the layer as given, though r²SCAN+rVV10 doesn't show it to stay at 150 or 250 or 350 °C.", "cell": "1.19 nm², with 160 atoms in the slab and its layer, 1×1 k-points and a cutoff of 540 eV", "not_searched": ["The clean face's reaction ZnEt₂ → ZnEt* + Et* wasn't searched here."], "whole_molecule": {"held_by": "no bond or hydrogen bond, going by distances", "shortest_distances_Å": {"its Zn to an inhibitor's C": 3.04}, "height_of_its_Zn_above_the_undisturbed_layer's_highest_heavy_atom_Å": 0.0, "bader_charge_of_the_bound_molecule_e": -0.03, "binding_energy_eV": {"r²SCAN+rVV10": -0.62, "rev-vdW-DF2": -0.46, "optB88-vdW": -0.68, "HSE06-D3(BJ)": -0.62, "ωB97M-V": -0.68, "spread": "0.22 eV (35%)"}, "vibrations": "estimated", "desorption": {"log10_prefactor_per_second_at_250_C": 17.0, "log10_rate_constant_per_second": {"r²SCAN+rVV10": [10.9, 12.1, 12.9], "rev-vdW-DF2": [12.8, "at once", "at once"], "optB88-vdW": [10.2, 11.5, 12.4], "HSE06-D3(BJ)": [10.9, 12.1, 12.9], "ωB97M-V": [10.3, 11.6, 12.4], "spread": [2.6, null, null]}}}, "fastest_reaction_by_r²SCAN+rVV10_at_250_C": {"equation": "O–H* + ZnEt₂ → O–ZnEt* + C₂H₆", "doubts": ["Some of these results are doubtful; see the notes after them."], "sort": "exchange of its Et with the face's O–H", "lengths_at_its_top_Å": {"O–H, parting": 1.29, "Zn–C, parting": 2.1, "H–C, forming": 1.46, "Zn–O, forming": 2.74}, "barrier_eV": {"rev-vdW-DF2": 1.39, "optB88-vdW": 1.38, "HSE06-D3(BJ)": 1.45, "ωB97M-V": 1.46}, "top_eV": {"r²SCAN+rVV10": 0.67, "rev-vdW-DF2": 0.92, "optB88-vdW": 0.69, "HSE06-D3(BJ)": 0.83, "ωB97M-V": 0.78, "spread": "0.25 eV (37%)"}, "reaction_energy_with_the_by_product_in_the_gas_eV": {"rev-vdW-DF2": -1.04, "optB88-vdW": -1.21, "HSE06-D3(BJ)": -1.24, "ωB97M-V": -1.22}, "desorption_barrier_of_the_by_product_eV": "The products lie under 0.1 eV higher apart than where the path ended, which may be a strained state.", "vibrations": "calculated and estimated", "log10_prefactor_per_second_at_250_C": 11.1, "notes_on_the_results": {"doubts": ["Other bonds changed too, or an inhibitor was pushed up, and the energies include that."]}}, "log10_rate_of_the_fastest_reaction_per_site_per_second": {"r²SCAN+rVV10": [-9.7, -8.2, -7.2], "rev-vdW-DF2": [-12.7, -10.6, -9.2], "optB88-vdW": [-10.0, -8.4, -7.4], "HSE06-D3(BJ)": [-11.6, -9.7, -8.4], "ωB97M-V": [-11.0, -9.3, -8.1], "spread": [3.0, 2.4, 2.0]}, "other_reactions": [{"equation": "[C₆H₅N]H* + ZnEt₂ → [C₆H₅N]ZnEt* + C₂H₆, where the inhibitor's group is in square brackets", "r²SCAN+rVV10": {"reaction_energy_with_the_by_product_in_the_gas_eV": -0.44}}]}}, "precursor_on_a_layer_with_one_molecule_missing": {"Mo(110)": {"cell": "1.54 nm², with 127 atoms in the slab and its layer, 2×2 k-points and a cutoff of 510 eV", "not_searched": ["No further reaction was searched, since in the learned potential the precursor reacts freely with the face itself."], "whole_molecule": {"held_by": "bonding of its Zn to the face's Mo and bonding of its C to the face's Mo", "shortest_distances_Å": {"its C to the face's Mo": 2.57, "its Zn to the face's Mo": 2.59}, "height_of_its_Zn_above_the_undisturbed_layer's_highest_heavy_atom_Å": -0.2, "bader_charge_of_the_bound_molecule_e": -0.52, "binding_energy_eV": {"r²SCAN+rVV10": -1.95, "rev-vdW-DF2": -1.55, "optB88-vdW": -1.62, "spread": "0.40 eV (21%)"}, "vibrations": "estimated", "desorption": {"log10_prefactor_per_second_at_250_C": 18.1, "log10_rate_constant_per_second": {"r²SCAN+rVV10": [-4.2, 0.1, 3.0], "rev-vdW-DF2": [0.5, 3.9, 6.2], "optB88-vdW": [-0.3, 3.3, 5.6], "spread": [4.7, 3.8, 3.2]}}}, "fastest_reaction_by_r²SCAN+rVV10_at_250_C": {"equation": "ZnEt₂ → its products* (Zn–C parted)", "doubts": ["Some of these results are doubtful; see the notes after them."], "sort": "the reaction of a pose as DFT relaxed it", "reaction_energy_eV": {"r²SCAN+rVV10": -2.16, "rev-vdW-DF2": -1.85, "optB88-vdW": -1.9, "spread": "0.31 eV (14%)"}, "vibrations": "estimated", "notes_on_the_results": {"doubts": ["No barrier was found on the path to its product, so its rate is an upper limit.", "That nothing hinders its way from the gas is the learned potential's finding alone."]}}, "log10_rate_of_the_fastest_reaction_per_site_per_second": {"r²SCAN+rVV10": [4.4, 4.3, 3.9], "rev-vdW-DF2": [4.4, 4.2, 2.4], "optB88-vdW": [4.4, 4.0, 1.9], "spread": [0.0, 0.3, 2.0]}}, "HfO₂": {"note": "These take the layer as given, though r²SCAN+rVV10 doesn't show it to stay at 150 or 250 or 350 °C.", "cell": "1.19 nm², with 149 atoms in the slab and its layer, 1×1 k-points and a cutoff of 540 eV", "not_searched": ["The clean face's reaction ZnEt₂ → ZnEt* + Et* wasn't searched here."], "whole_molecule": {"held_by": "no bond or hydrogen bond, going by distances", "shortest_distances_Å": {"its Zn to an inhibitor's C": 2.96}, "height_of_its_Zn_above_the_undisturbed_layer's_highest_heavy_atom_Å": -1.2, "bader_charge_of_the_bound_molecule_e": -0.02, "binding_energy_eV": {"r²SCAN+rVV10": -0.8, "rev-vdW-DF2": -0.56, "optB88-vdW": -0.82, "HSE06-D3(BJ)": -0.8, "ωB97M-V": -0.89, "spread": "0.33 eV (41%)"}, "vibrations": "estimated", "desorption": {"log10_prefactor_per_second_at_250_C": 17.0, "log10_rate_constant_per_second": {"r²SCAN+rVV10": [8.8, 10.4, 11.4], "rev-vdW-DF2": [11.6, 12.7, "at once"], "optB88-vdW": [8.6, 10.2, 11.3], "HSE06-D3(BJ)": [8.8, 10.4, 11.4], "ωB97M-V": [7.7, 9.5, 10.7], "spread": [3.9, 3.2, null]}}}, "fastest_reaction_by_r²SCAN+rVV10_at_250_C": {"equation": "O–H* + ZnEt₂ → O–ZnEt* + C₂H₆", "sort": "exchange of its Et with the face's O–H", "lengths_at_its_top_Å": {"O–H, parting": 1.2, "Zn–C, parting": 2.13, "H–C, forming": 1.46, "Zn–O, forming": 2.89}, "barrier_eV": {"r²SCAN+rVV10": 0.56, "rev-vdW-DF2": 0.69, "optB88-vdW": 0.69, "HSE06-D3(BJ)": 0.64, "ωB97M-V": 0.7, "spread": "0.14 eV (25%)"}, "top_eV": {"r²SCAN+rVV10": -0.24, "rev-vdW-DF2": 0.13, "optB88-vdW": -0.13, "HSE06-D3(BJ)": -0.16, "ωB97M-V": -0.19, "spread": "0.37 eV (154%)"}, "reaction_energy_with_the_by_product_in_the_gas_eV": {"r²SCAN+rVV10": -1.73, "rev-vdW-DF2": -1.45, "optB88-vdW": -1.63, "HSE06-D3(BJ)": -1.72, "ωB97M-V": -1.71, "spread": "0.28 eV (16%)"}, "desorption_barrier_of_the_by_product_eV": "The products lie under 0.1 eV higher apart than where the path ended, which may be a strained state.", "vibrations": "calculated and estimated", "log10_prefactor_per_second_at_250_C": 11.7}, "log10_rate_of_the_fastest_reaction_per_site_per_second": {"r²SCAN+rVV10": [1.9, 0.9], "rev-vdW-DF2": [-2.4, -2.2, -2.0], "optB88-vdW": [0.6, 0.3, 0.1], "HSE06-D3(BJ)": [1.0, 0.6, 0.3], "ωB97M-V": [1.4, 0.9, 0.5]}, "other_reactions": [{"equation": "[C₆H₆N]* + ZnEt₂ → Et* + [C₆H₆N]ZnEt, where the inhibitor's group is in square brackets", "doubts": ["Some of these results are doubtful; see the notes after them."], "r²SCAN+rVV10": {"reaction_energy_with_the_by_product_in_the_gas_eV": 1.07}, "notes_on_the_results": {"doubts": ["It rises to its products, with no saddle.", "The surface without what leaves was built afresh from the undisturbed layer, which gave a lower form than the search's own. No path to that form was searched.", "Other bonds changed too, or an inhibitor was pushed up, and the energies include that."]}}]}}, "comparison": {"about": "These are calculated steps on ideal slabs, and no forecast of whether or where a film grows, even where the methods agree. A rule that we built on such steps called 22 of 50 published cases of selective deposition rightly (44%), where always saying “no selectivity” gets 25. What follows comes from the same states as the rates above. The precursor's uptake is how often an empty site gains it for at least a second. Where the bound molecule stays that long, every collision is assumed to count, less any that a calculated saddle before that state turns back. Otherwise it's the collisions times the chance of its likeliest reaction that leaves its central atom there. It has a range where a product can fall back or carry that atom off, or where the whole molecule, if it ignored its neighbours, would fill most sites but leaves within a second, as the further step that uses that state up takes a second or no time. Where r²SCAN+rVV10 has a by-product leave within that second, its calculated exit is the further step, and gives no range. By our own criterion the inhibitor stays where a lone molecule takes the layer's form within 100 s at 100 Pa, and then can't return to the gas within a second. A form that loses an H to a metal, or an acidic one to a bare metallic nitride's N or a metal's adsorbed O (whose hop to the metal is assumed), stays instead unless it's over 0.2 eV uphill in free energy, with that H adsorbed or gone as H₂ at 0.1 Pa, and always where we lack the H's energy. The layer is then taken to be complete, unless heat removes one of its molecules, or takes one over the top of a scission on a metal (other than a β hydrogen's), within a second, which may only thin it, and the precursor then has no rate. Nor has it where a form that wouldn't last crosses such a top, or loses one of two fragments other than H, sooner than it returns to the gas. Otherwise, where no form stays the surface is taken to be clean, though a few molecules may still break there, and where only another form does, whose layer wasn't calculated, the precursor has no rate. A layer is full by our own cut-off on what a further molecule gains, and a missing molecule's site is as it was before the inhibitor came. Further bonds, cross-links and reactions of a molecule's leftover ligands are left out, and only a few sorts of loss were searched. A form that has given off a by-product is assumed not to return, though on a hydroxylated oxide it might, by taking a neighbouring OH's proton.", "the_inhibitor's_fate": {"Mo(110)": {"note": "These leave out its decomposition, which has no calculated rate.", "r²SCAN+rVV10": ["stays unless it decomposes", "stays unless it decomposes", "stays unless it decomposes"], "rev-vdW-DF2": ["stays unless it decomposes", "stays unless it decomposes", "stays unless it decomposes"], "optB88-vdW": ["stays unless it decomposes", "stays unless it decomposes", "stays unless it decomposes"]}, "HfO₂": {"r²SCAN+rVV10": ["thins or decomposes", "thins or decomposes", "thins or decomposes"], "rev-vdW-DF2": ["thins or decomposes", "thins or decomposes", "thins or decomposes"], "optB88-vdW": ["thins or decomposes", "thins or decomposes", "thins or decomposes"], "HSE06-D3(BJ)": ["thins or decomposes", "thins or decomposes", "thins or decomposes"], "ωB97M-V": ["reacts too slowly to stay", "thins or decomposes", "thins or decomposes"]}}, "log10_of_the_precursor's_uptake_on_Mo(110)_over_that_on_HfO₂": {"without the inhibitor": {"r²SCAN+rVV10": [0.2, 0.8], "rev-vdW-DF2": [2.9, 3.4, 3.7], "optB88-vdW": [2.2, 2.7]}}, "at_250_C": {"the inhibitor": "By r²SCAN+rVV10, on Mo(110) the inhibitor stays unless it decomposes, and on HfO₂ it thins or decomposes. On Mo(110) no rate is given for the layer's loss by heat. On HfO₂ heat removes a better-held molecule of the layer in very roughly 10^-5 s (C₆H₆N* + H* → aniline, +1.1 eV). What that leaves can differ from the calculated gap. On HfO₂ H₂O removes a better-held molecule of the layer in very roughly 10^-4 s (C₆H₆N* + H₂O → aniline + OH*, -0.2 eV). What that leaves can differ from the calculated gap.", "without the inhibitor": "By r²SCAN+rVV10, on Mo(110) the precursor binds by 2.0 eV and stays, and is assumed to be taken up at every collision, which is an upper limit, as any barrier on its way in is left out. On HfO₂ the precursor is taken up by reacting (O–H* + ZnEt₂ → O–ZnEt* + C₂H₆), at about 10^3 s⁻¹. Its calculated uptake is within tenfold on the two by r²SCAN+rVV10, but at least tenfold faster on Mo(110) by rev-vdW-DF2 and optB88-vdW. It's over 1 s⁻¹ on both by all 3 methods."}}, "run_times": {"about": "Measured hours of all the calculations that this pair draws on, most of which other records share. A card is a GPU.", "programs": ["dft", "dft", "PET-MAD-S 1.6.0", "simple-dftd3 1.7"], "r²SCAN+rVV10": {"core_hours": 1486.08}, "rev-vdW-DF2": {"core_hours": 159.31}, "optB88-vdW": {"core_hours": 163.38}, "HSE06-D3(BJ)": {"core_hours": 145.57, "card_hours": 0.15}, "ωB97M-V": {"core_hours": 418.86, "card_hours": 0.31}, "searches, and other runs": {"core_hours": 594.5, "card_hours": 0.31}}}